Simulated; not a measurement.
{"formula": "Bi2Sn2O7", "space_group": "Fd-3m", "property": "refractive index and optical absorption", "method": {"name": "r²SCAN with spin–orbit coupling, by independent particles, with the shift that would give HSE06's gap without the coupling, and without excitons, local fields or phonons", "program": "dft", "known_error": "In our tests it missed 15 measured gaps of compounds of Tl, Pb or Bi by 0.4 eV on average, mostly too low, and eight refractive indices were 4% too high."}, "notes": ["Each transition is smeared by 0.1 eV, which limits how well an onset is placed.", "The remaining notes are on the crystal's structure and ground state.", "A real form can lie above another if it is made at high pressure or temperature. DFT can also misrank two forms, as r²SCAN puts rutile above anatase, and hcp Co above bcc.", "With spin–orbit coupling a gap in r²SCAN is usually too narrow, so it needn't be nearer the real one than the gap without."], "caution": "The crystal's structure or ground state is in some doubt; see the notes after the results.", "structure": {"origin_choice": 2, "cell": {"a": 10.625}, "sites": [["Bi", "16c", 0, 0, 0], ["Sn", "16d", 0.5, 0.5, 0.5], ["O", "8a", 0.125, 0.125, 0.125], ["O", "48f", 0.4191, 0.125, 0.125]], "relaxed_in": "r²SCAN", "starting_structure": "a calculated one from the Materials Project"}, "values": {"refractive_index_at_long_wavelengths": 2.32, "electronic_permittivity": 5.37, "refractive_index_at_589_nm": 2.42, "abbe_number": 16, "onset_of_direct_absorption_at_1_per_μm_eV": 3.76, "onset_above_band_gap_eV": 0.38, "onset_of_direct_absorption_at_10_per_μm_eV": 4.11, "direct_absorption_at_589_nm_per_μm": 0, "efficiency_of_an_ideal_solar_cell_0.5_μm_thick_by_direct_absorption_percent": 0.4}, "ground_state": {"method": "r²SCAN", "program": "dft", "energy_above_hull_meV_per_atom": 22, "magnetic_order": "none"}, "notes_on_the_results": {"notes": ["Every transition is moved up by 0.73 eV, which without the coupling would make the least direct gap 4.21 eV, as in HSE06. The coupling narrows r²SCAN's least direct gap by 0.51 eV, to 2.96 eV, which the shift makes 3.69 eV. It narrows r²SCAN's band gap by 0.45 eV, and the same change turns the 3.83 eV in HSE06 into 3.38 eV.", "Up to 11 eV, the mean ε₂, smoothed, has peaks of 7.7 at 4.8 eV, 6.7 at 5.9 eV, 5.8 at 6.5 eV and 5.7 at 7.2 eV.", "Without the coupling, by the same functional and shift, absorption would reach 1 per μm at 4.29 eV, which is 0.46 eV above its band gap of 3.83 eV; the index at 589 nm would be 2.33; the Abbe number would be 22.0; a film's efficiency would be 0.0%.", "The remaining notes are on the crystal's structure and ground state.", "The crystal lies 22 meV per atom above another structure of this formula, one from OQMD in space group Cc.", "Without spin–orbit coupling, a wide gap in r²SCAN of an oxide of Bi is typically within about 10% of the measured edge of absorption."]}, "run_times": {"this_property": ["HSE06 single point with band energies (22 atoms, 16 k-points, bands at 2 k-points): 18 s on 16 vCPUs (AMD EPYC).", "r²SCAN+SOC single point with band energies (22 atoms, 3×3×3 k-mesh, with a search for the band edges): 2.2 min on 16 vCPUs (AMD EPYC).", "r²SCAN+SOC single point with independent-particle optics (22 atoms, 4×4×4 k-mesh, 16×16×16 k-mesh for the optics, 130 empty bands): 49 min on 16 vCPUs (Intel Xeon).", "r²SCAN single point with independent-particle optics (22 atoms, 4×4×4 k-mesh, 16×16×16 k-mesh for the optics, 65 empty bands): 67 s on 16 vCPUs (AMD EPYC).", "r²SCAN single point with independent-particle optics (22 atoms, 4×4×4 k-mesh, 65 empty bands): 2.6 min on 4 vCPUs (AMD EPYC).", "Together these used 14 vCPU-hours."]}}